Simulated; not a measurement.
{"formula": "LiTb2FeO6", "space_group": "R-3", "property": "effective masses", "method": {"name": "r²SCAN+U without spin–orbit coupling or phonons, as the bare bands' conductivity masses, averaged over each edge's carriers at 300 K", "program": "Our DFT code and BoltzTraP2 26.3.1"}, "notes": ["A carrier's mass is the harmonic mean over directions.", "The distance to the next band is the least at one k-point, among the states within 0.1 eV of the edge.", "The masses are averaged over magnetic domains.", "Real 4f levels, which are left out, can lie within the gap, and then take the place of a band edge.", "The moments are held in their order, which a real crystal may have lost at 300 K. Another order, even of nearly the same energy, can halve or double a heavy mass.", "These masses can depend strongly on the U, and with the same U two codes differed by a quarter in one of our tests. Real carriers in such a crystal may hop as small polarons, which are left out.", "The remaining notes are on the crystal's structure and ground state.", "Tb is calculated as trivalent, with its 4f electrons held in the core, so their moment and levels are left out. Its PAW file is pslibrary's, regenerated with an added f projector that was set by agreement with VASP.", "Tb's filled 4f level can really lie above the anions' bands, and narrow the gap greatly.", "In our tests on oxides, the gap in r²SCAN with a U missed measured ones by 0.5 eV on average, and was about as often too wide as too narrow.", "r²SCAN+U can choose the wrong magnetic order, or give one to a crystal that really has none."], "caution": "Some of these results are doubtful; see the notes after them.", "values": {"electron_mass_mₑ": 3.5, "electron_masses_by_direction_mₑ": {"in the ab plane": 5.8, "along c": 2.0}, "electron_density_of_states_mass_mₑ": 7.7, "effective_density_of_conduction_states_at_300_K_per_cm3": 5.3e+20, "distance_to_the_next_conduction_band_of_its_spin_eV": 0.06, "hole_mass_mₑ": 1.4, "hole_masses_by_direction_mₑ": {"in the ab plane": 2.8, "along c": 0.69}, "hole_density_of_states_mass_mₑ": 1.6, "effective_density_of_valence_states_at_300_K_per_cm3": 5.3e+19, "distance_to_the_next_valence_band_of_its_spin_eV": 0.32}, "structure": {"cell": {"a": 5.373, "c": 12.458}, "sites": [["Li", "3a", 0, 0, 0], ["Tb", "6c", 0, 0, 0.2516], ["Fe", "3b", 0, 0, 0.5], ["O", "18f", 0.0204, 0.4297, 0.2498]], "relaxed_in": "r²SCAN+U (U = 2.5 eV on Fe)", "starting_structure": "a guess, made by putting other elements into another crystal's structure, and relaxing or resizing it with learned potentials"}, "ground_state": {"method": "r²SCAN+U", "program": "our DFT code", "energy_above_hull_meV_per_atom": 41, "magnetic_order_without_4f_moments": "antiferromagnetic"}, "notes_on_the_results": {"notes": ["The magnetic cell is twice as large as the crystal's primitive cell. That folds the bands, so the next band can be the same one, brought from another wavevector."], "on_the_method": {"known_error": "We have no test on magnets or on bands as narrow as its electrons', whose masses depend strongly on the functional and the U, and whose real carriers often hop as small polarons."}}, "run_times": {"this_property": ["Our DFT code, r²SCAN+U single point with band energies, 5 runs (20 atoms, 216 k-points, spin-polarised): from 47 s (bands at 320 k-points) to 1.8 min (bands at 300 k-points) on 16 vCPUs (Intel Xeon), summing to 5.7 min.", "BoltzTraP2, band interpolation and Boltzmann transport (20 atoms, 18 bands, 642 irreducible k-points): 13 s on 4 vCPUs (Intel Xeon).", "Together these used 92 vCPU-minutes."]}}